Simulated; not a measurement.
{"formula": "CaSn4Te5", "space_group": "Immm", "property": "phonon spectrum", "method": {"name": "harmonic phonons by finite displacements in r²SCAN+rVV10", "program": "The DFT code for the forces and phonopy 4.13 for the interpolation, with our own scripts for the force constants and sums", "known_error": "In our tests of r²SCAN on insulators without moments, the highest optical frequency at Γ, without any longitudinal shift, was typically 1.3% from the measured one (91 crystals) and the entropy at 298 K 1.2% (62), with nine in ten within about 6 and 4%, but one soft polar mode was 30% too low."}, "notes": ["The force constants are from frozen waves at 5 distinct wavevectors, on a superlattice that is at least 8 Å across.", "The LO–TO splitting is from Born charges and ε∞ found by perturbation theory with r²SCAN.", "The optical frequencies at Γ are without the shift of the longitudinal modes.", "On a superlattice under 10 Å across the displacements may be off by 5% or more, since it has few of the long waves on which they rest.", "The sums over the modes are given whether or not the crystal survives to each temperature, and leave out anharmonicity and thermal expansion.", "An instability between the calculated wavevectors could be missed, as could a weak one to a uniform strain.", "The Debye temperature is that of a Debye spectrum with the same mean frequency, and can lie far from the usual one, which rests on the sound waves.", "The dispersion's lines are in the reciprocal axes of the conventional cell, and run from Γ up to the wave that doubles the primitive cell. A point with * is interpolated, which is least sure for the lowest branches, and can make a real mode imaginary. At ζ = 0 the longitudinal modes have their shift for that direction. On a superlattice under 10 Å across, a low mode with * can be off by half or more, as one was in our test of HfVGe.", "Wavevectors q are in the reciprocal axes of the conventional cell.", "The values leave out spin–orbit coupling.", "The remaining notes are on the crystal's structure and ground state.", "The ground state's two gaps alone don't show whether spin–orbit coupling has inverted the bands.", "With spin–orbit coupling a gap in r²SCAN+rVV10 is usually too narrow, unless the bands are inverted, so it needn't be nearer the real one than the gap without."], "caution": "The crystal's structure or ground state is in some doubt; see the notes after the results.", "values": {"has_imaginary_modes": false, "highest_frequency_cm-1": 184, "optical_frequencies_at_gamma_cm-1": [14, 23, 37, 41, 46, 47, 54, 54, 56, 59, 63, 66, 68, 70, 72, 73, 82, 88, 94, 96, 98, 102, 118, 128, 156, 176, 176], "highest_longitudinal_frequency_at_gamma_cm-1": 184, "frequencies_at_zone_boundary_cm-1": {"q = (0, 0, 1)": [19, 23, 24, 30, 32, 41, 42, 46, 48, 49, 50, 55, 61, 61, 68, 68, 72, 73, 77, 82, 95, 96, 101, 101, 110, 123, 137, 156, 176, 184], "q = (1/2, 0, 1/2)": [31, 36, 37, 41, 43, 47, 47, 53, 54, 55, 56, 65, 66, 66, 69, 69, 69, 76, 84, 86, 90, 93, 96, 99, 101, 110, 115, 160, 175, 176], "q = (0, 1/2, 1/2)": [34, 38, 40, 44, 58, 61, 63, 65, 67, 72, 72, 77, 88, 89, 92, 94, 94, 98, 100, 100, 100, 104, 110, 112, 118, 125, 132, 157, 175, 180], "q = (1/2, 1/2, 0)": [47, 51, 53, 59, 63, 68, 69, 72, 73, 74, 74, 79, 82, 90, 93, 95, 95, 98, 99, 99, 102, 103, 104, 105, 111, 120, 121, 160, 171, 179]}, "dispersion_cm-1": {"(ζ, 0, 0)": {"ζ = 0": [0, 0, 0, 14, 37, 41, 46, 47, 53, 54, 56, 59, 63, 66, 68, 70, 71, 72, 82, 88, 94, 96, 96, 102, 118, 119, 128, 165, 176, 176], "ζ = 1/2*": [31, 36, 38, 42, 43, 43, 53, 53, 54, 55, 58, 58, 65, 68, 69, 69, 76, 76, 78, 84, 90, 94, 97, 98, 103, 107, 116, 160, 175, 175], "ζ = 1": [19, 23, 24, 30, 32, 41, 42, 46, 48, 49, 50, 55, 61, 61, 68, 68, 72, 73, 77, 82, 95, 96, 101, 101, 110, 123, 137, 156, 176, 184]}, "(0, ζ, 0)": {"ζ = 0": [0, 0, 0, 23, 37, 41, 46, 47, 54, 54, 56, 56, 63, 66, 68, 69, 72, 73, 82, 88, 94, 96, 98, 102, 118, 119, 128, 156, 176, 178], "ζ = 1/2*": [33, 34, 44, 50, 54, 57, 59, 69, 70, 76, 77, 78, 80, 84, 91, 95, 98, 98, 99, 100, 102, 103, 107, 109, 120, 129, 130, 157, 175, 180], "ζ = 1": [19, 23, 24, 30, 32, 41, 42, 46, 48, 49, 50, 55, 61, 61, 68, 68, 72, 73, 77, 82, 95, 96, 101, 101, 110, 123, 137, 156, 176, 184]}, "(0, 0, ζ)": {"ζ = 0": [0, 0, 0, 14, 23, 37, 41, 46, 47, 54, 54, 59, 63, 66, 67, 70, 72, 73, 82, 88, 94, 96, 98, 102, 113, 128, 131, 156, 176, 184], "ζ = 1/2*": [11, 18, 18, 26, 31, 37, 45, 46, 47, 49, 52, 55, 60, 63, 67, 69, 72, 74, 84, 89, 91, 92, 98, 103, 112, 124, 135, 156, 176, 184], "ζ = 1": [19, 23, 24, 30, 32, 41, 42, 46, 48, 49, 50, 55, 61, 61, 68, 68, 72, 73, 77, 82, 95, 96, 101, 101, 110, 123, 137, 156, 176, 184]}}, "density_of_states": {"bin_width_cm-1": 10, "percent_of_modes": [0, 0, 1, 3, 7, 13, 12, 12, 12, 15, 7, 4, 4, 0, 0, 1, 3, 6, 0]}, "mean_frequency_cm-1": 86, "mean_frequency_by_element_cm-1": {"Ca": 156, "Sn": 71, "Te": 85}, "debye_temperature_of_the_mean_frequency_K": 166, "widest_gap_cm-1": 19, "branch_groups": [{"branches": 27, "range_cm-1": [0, 137], "kinetic_energy_percent": {"Te": 54, "Sn": 44}}, {"branches": 3, "range_cm-1": [156, 184], "kinetic_energy_percent": {"Ca": 85, "Te": 12}}], "zero_point_energy_meV_per_atom": 16.1, "vibrational_free_energy_meV_per_atom": {"50 K": 14, "100 K": 5, "200 K": -28, "298 K": -73, "600 K": -256, "1000 K": -560}, "vibrational_entropy_J_per_K_mol_atoms": {"50 K": 10.1, "100 K": 23.3, "200 K": 39.3, "298 K": 49.0, "600 K": 66.3, "1000 K": 79.0}, "isochoric_heat_capacity_J_per_K_mol_atoms": {"50 K": 15.5, "100 K": 21.7, "200 K": 24.0, "298 K": 24.5, "600 K": 24.8, "1000 K": 24.9}, "isochoric_specific_heat_at_298_K_J_per_g_K": 0.213, "mean_on_site_force_constant_N_per_m": {"Ca": 60, "Sn": 41, "Te": 58}, "rms_displacement_along_one_axis_at_298_K_Å": {"Ca": 0.112, "Sn": 0.135, "Te": 0.104}, "rms_displacement_along_one_axis_at_0_K_Å": {"Ca": 0.055, "Sn": 0.048, "Te": 0.041}, "rms_displacement_by_axis_at_298_K_Å": {"Ca": {"a": 0.109, "b": 0.115, "c": 0.113}, "Sn": {"a": 0.131, "b": 0.143, "c": 0.13}, "Te": {"a": 0.101, "b": 0.109, "c": 0.103}}}, "structure": {"cell": {"a": 4.485, "b": 6.333, "c": 22.481}, "sites": [["Ca", "2a", 0, 0, 0], ["Sn", "4i", 0, 0, 0.2009], ["Sn", "4i", 0, 0, 0.3999], ["Te", "2d", 0.5, 0, 0.5], ["Te", "4j", 0.5, 0, 0.1003], ["Te", "4j", 0.5, 0, 0.3005]], "relaxed_in": "r²SCAN+rVV10", "starting_structure": "a calculated one from the Alexandria database"}, "ground_state": {"method": "r²SCAN+rVV10", "program": "dft", "energy_above_hull_meV_per_atom": 19, "magnetic_order": "none"}, "notes_on_the_results": {"notes": ["The zone's boundary is listed only where a wave doubles the cell. The softest mode there has 91% of its kinetic energy on Sn, and moves the atoms mostly along b. Sn moves furthest.", "The remaining notes are on the crystal's structure and ground state.", "In r²SCAN+rVV10, a gap as narrow as this crystal's is often half the real one, or less."]}, "run_times": {"this_property": ["r²SCAN+rVV10 single point (10 atoms, 200 k-points): 37 s on 4 vCPUs (Intel Xeon).", "r²SCAN+rVV10 single point, 48 runs: from 18 s (10 atoms, 200 k-points) to 86 s (20 atoms, 100 k-points) on 16 vCPUs, summing to 38 min.", "r²SCAN DFPT permittivity and Born charges with their ground state (10 atoms, 120 k-points, 540-point k-mesh for the density and further k-points of its own for the field's response): 3.8 min on 16 vCPUs (AMD EPYC).", "phonopy, phonon spectrum and thermal properties from given force constants (10 atoms): 3 s on 4 vCPUs (AMD EPYC).", "phonopy, phonon density of states from given force constants (10 atoms): 2 s on 4 vCPUs (AMD EPYC).", "phonopy, phonon dispersion from given force constants (10 atoms): 1 s on 4 vCPUs (AMD EPYC).", "Together these used 11 vCPU-hours."]}}